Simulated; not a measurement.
{"formula": "RhGe", "space_group": "Pnma", "property": "the formation energy and the cohesive energy", "method": {"name": "the RPA on formation and cohesion, starting from the crystal as relaxed in r²SCAN", "program": "VASP 6.6.1", "as_run": ["VASP calculated the energy by the RPA, with exact exchange, on r²SCAN's orbitals, for the structure that r²SCAN relaxed, and moved no atom."], "by_quantity": ["formation energy, cohesive energy: RPA"], "in_general": "Exact exchange plus correlation in the random-phase approximation (RPA), on r²SCAN's orbitals, for the relaxed crystal, its elements and most free atoms, without vibrations. It takes metals and magnets. In our tests it missed 41 measured formation enthalpies by 0.05 eV per atom on average, and r²SCAN by 0.07. Twelve light insulators' cohesive energies were 0.1 to 0.4 eV per atom below the measurements in Goldzak et al. (2022). VASP gives the exchange and correlation energies. In a second check, our DFT code repeats them for the crystal and most elements, but no free atom. Our own scripts combine and extrapolate runs with several cutoffs, k-meshes, boxes and frozen cores.", "caveats": ["The error is judged from the changes with the k-mesh and from tests against a second program. The cohesive energy's error also has an allowance for the free atoms, which is largest, and partly a guess, for an open d shell. Both errors leave out the RPA's own error.", "The RPA's orbitals, r²SCAN's and not PBEsol's, were chosen here partly because they matched measured energies and volumes slightly better, in tests that may have included this crystal."]}, "notes": ["VASP calculated the energy by the RPA, with exact exchange, on r²SCAN's orbitals, for the structure that r²SCAN relaxed, and moved no atom.", "The exact exchange has a correction for the frozen outer core of Ge, from separate runs with and without those shells in the valence.", "The error is judged from the changes with the k-mesh and from tests against a second program. The cohesive energy's error also has an allowance for the free atoms, which is largest, and partly a guess, for an open d shell. Both errors leave out the RPA's own error. Between two forms of one formula the elements cancel, which usually leaves an error of 0.01 to 0.025 eV per atom. The calculations went as far as 54 k-points for RhGe, with reduced cutoffs on the finest mesh."], "values": {"formation_energy_by_the_RPA_in_eV_per_atom": -0.53, "cohesive_energy_by_the_RPA_in_eV_per_atom": 5.29}, "structure": {"cell": {"a": 5.654, "b": 3.334, "c": 6.412}, "sites": [["Rh", "4c", 0.0043, 0.25, 0.204], ["Ge", "4c", 0.1925, 0.25, 0.5664]], "relaxed_in": "r²SCAN", "starting_structure": "a measured one from the Crystallography Open Database"}, "notes_on_the_results": {"notes": ["Formation energy by the RPA: −0.53 ± 0.03 eV per atom, from fcc Rh (space group Fm-3m) and Ge (space group Fd-3m), whose energies were found beforehand. Solid Rh and Ge are as r²SCAN+rVV10 relaxed them.", "r²SCAN itself gives a formation energy of −0.558 eV per atom.", "Cohesive energy by the RPA: 5.29 ± 0.14 eV per atom, from free atoms, without zero-point motion. For comparison, it gives 5.7 ± 0.3 for fcc Rh and 3.87 for Ge, in eV per atom.", "r²SCAN itself gives a cohesive energy of 5.22 eV per atom. On the same structure as the RPA, exact exchange alone gives 0.9 eV per atom."], "on_the_method": {"uncertainty_of_the_calculation": {"formation energy": "0.03 eV per atom", "cohesive energy": "0.14 eV per atom"}}}, "run_times": {"this_calculation": ["Choice of k-meshes: 1 s on 4 vCPUs (AMD EPYC).", "VASP, r²SCAN ground state (8 atoms, 2,592 k-points): 7.5 min on 16 vCPUs (AMD EPYC).", "VASP, RPA@r²SCAN total energy with its ground state (8 atoms, 12 k-points, 460 eV cutoff, all bands, 307 eV response cutoff): 44 min on 32 vCPUs (AMD EPYC).", "VASP, EXX@r²SCAN energy with its ground state, 2 runs (8 atoms, 16 k-points): 1.9 to 2.2 min each on 16 vCPUs (AMD EPYC).", "VASP, RPA@r²SCAN total energy at reduced cutoffs with its ground state (8 atoms, 12 k-points, 380 eV cutoff, bands to 220 eV, 150 eV response cutoff): 9.3 min on 16 vCPUs (Intel Xeon).", "VASP, RPA@r²SCAN total energy at reduced cutoffs with its ground state, 2 runs (8 atoms, 380 eV cutoff, bands to 220 eV, 150 eV response cutoff): 10 min (24 k-points) and 44 min (54 k-points) on 32 vCPUs (Intel Xeon).", "Together these used 58 vCPU-hours."]}}